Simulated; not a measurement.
{"formula": "AlAsS4", "space_group": "P222", "property": "orbital make-up of the electronic states", "method": {"name": "r²SCAN+rVV10, with Löwdin's projections of the states", "program": "our DFT code", "known_error": "In our tests on 61 crystals, our DFT code and VASP agreed within 0.05 eV on a centre and 1 point on a share nine times in ten, but another choice of orbitals often changes a share by 10 to 60% of itself, and typically moves a centre by 0.1 eV, or by 0.3 for an early metal's d and 0.7 for a metal's p."}, "notes": ["Our DFT code projects the states on free atoms' orbitals, made orthogonal by Löwdin's method, and our own script averages over energy, so counts and shares are approximate.", "A shell's centre is the mean energy of the middle 80% of its filled states, over all its element's atoms, and its marks are the means around their 10% and 90% points. Its count includes its share of the bonds, so a formally empty shell has one too.", "Energies are from the valence-band top, and states are counted down to −17 eV. A shell may have gaps between its marks, so its centre is a mean and needn't be a level. Weight in a distant band can pull a mark far out, and the centre too.", "The shares of the highest filled and the lowest empty state are means over any states that are degenerate with them. Those within 0.3 eV can differ, since a flatter band nearby can outweigh that state.", "The rest of the states lies in shells that aren't named, such as most elements' outer s, or in no orbital, as between the atoms.", "The remaining notes are on the crystal's structure and ground state.", "The gap in r²SCAN+rVV10 is typically 20 to 30% too narrow, by our tests."], "caution": "The crystal's structure or ground state is in some doubt; see the notes after the results.", "values": {"filled_shells": {"Al 3p": {"electrons_per_atom": 1.6, "centre_eV": null, "lower_mark_eV": null, "upper_mark_eV": -1.6}, "As 4s": {"electrons_per_atom": 1.4, "centre_eV": -12.54, "lower_mark_eV": -15.7, "upper_mark_eV": -8.3}, "As 4p": {"electrons_per_atom": 2.7, "centre_eV": null, "lower_mark_eV": null, "upper_mark_eV": -3.6}, "S 3p": {"electrons_per_atom": 4.5, "centre_eV": -2.24, "lower_mark_eV": -5.3, "upper_mark_eV": -0.5}}, "shares_within_0.3_eV_of_the_valence_band_top_percent": {"S 3p": 97, "Al 3p": 1, "the rest": 2}, "shares_within_0.3_eV_of_the_conduction_band_bottom_percent": {"S 3p": 62, "As 4s": 28, "Al 3p": 3, "As 4p": 1, "the rest": 6}, "shares_of_the_highest_filled_state_percent": {"S 3p": 99, "the rest": 1}, "shares_of_the_lowest_empty_state_percent": {"S 3p": 62, "As 4s": 27, "the rest": 10}}, "structure": {"cell": {"a": 5.842, "b": 5.842, "c": 9.008}, "sites": [["Al", "1a", 0, 0, 0], ["Al", "1g", 0, 0.5, 0.5], ["As", "1b", 0.5, 0, 0], ["As", "1d", 0, 0, 0.5], ["S", "4u", 0.211, 0.2409, 0.374], ["S", "4u", 0.2609, 0.2154, 0.8768]], "relaxed_in": "r²SCAN+rVV10", "starting_structure": "a calculated one from the Alexandria database"}, "ground_state": {"method": "r²SCAN+rVV10", "program": "our DFT code", "energy_above_hull_meV_per_atom": 106, "magnetic_order": "none"}, "notes_on_the_results": {"notes": ["Part of Al 3p lies far down, among the s bands, which pull its lower mark down to −14.2 eV, and can pull its centre too, which comes out at −6.53 eV, so neither is given as a value.", "Part of As 4p lies far down, among the s bands, which pull its lower mark down to −12.9 eV, and can pull its centre too, which comes out at −6.62 eV, so neither is given as a value.", "The remaining notes are on the crystal's structure and ground state.", "The crystal's relaxation moved far from the starting structure.", "Another structure of this formula, one built by analogy with a form of AlPS₄, in space group P-42c, lies 19 meV per atom below the crystal."]}, "run_times": {"this_property": ["Our DFT code, r²SCAN+rVV10 single point with density of states (12 atoms, 75 k-points, 600-point k-mesh for the density of states): 31 s on 16 vCPUs (AMD EPYC)."]}}